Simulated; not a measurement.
{"formula": "Cu2CdSnSe4", "space_group": "I-42m", "property": "a calculation that gave no result", "of": "the paramagnet's gap, local moments and mass enhancement, from its d electrons' repulsion", "method": {"name": "DFT+DMFT, starting from the crystal as relaxed in r²SCAN", "program": "Quantum ESPRESSO 7.5", "settings": {"double_counting": "fixed", "bands": "pbesol", "kelvin": 600, "anion_u": true}, "in_general": "Dynamical mean-field theory solves open d shells' density–density repulsion by quantum Monte Carlo, without magnetic order, spin–orbit coupling or correlations between atoms. It starts from DFT, with a fixed U lowering anions' p levels. U is from linear response (±0.5 eV), and J 70% of the atom's. Gaps are mostly within 1 eV of measurement (Fe₂O₃'s is nearly doubled), γ within about threefold. Some Mott insulators stay metallic. This calculation starts from PBEsol's bands. In our tests its gaps on r²SCAN's and PBEsol's bands differed by up to about 0.8 eV, either way. On r²SCAN's its γ was lower in 9 of 10 metals, typically by 15%, and so further below measurement in 8. On r²SCAN's bands over a third of the high-spin oxides of Mn, Fe and Co didn't settle, and so got no values. On PBEsol's, the fluoride MnF₂'s gap is 2 to 4 eV too narrow. Quantum ESPRESSO gives the bands and U. TRIQS gives the orbitals and lattice sums, and w2dynamics the Monte Carlo, which TRIQS repeats. Our own scripts run the loop, fit the self-energy, and derive gaps, masses and γ."}, "notes": ["Its times may leave out other runs that it had begun."], "structure": {"cell": {"a": 5.853, "c": 11.467}, "sites": [["Cu", "4d", 0, 0.5, 0.25], ["Cd", "2a", 0, 0, 0], ["Sn", "2b", 0, 0, 0.5], ["Se", "8i", 0.2441, 0.2441, 0.3595]], "relaxed_in": "r²SCAN", "starting_structure": "a measured one from the Crystallography Open Database"}, "notes_on_the_results": {"notes": ["In PBEsol without spin, the d shell of Cu has under 0.15 states in the nearest 1.5 eV of the filled bands or of the empty ones. That is this method's cut-off, so it finds no open shell to correlate."]}, "run_times": {"this_calculation": ["Quantum ESPRESSO, PBEsol ground state with its orbital projections (8 atoms): 9 s on 16 vCPUs (Intel Xeon)."]}}